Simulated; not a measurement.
{"formula": "AgAlS2", "space_group": "Pna2_1", "property": "band gap under pressure", "method": {"name": "r²SCAN, from cells of slightly less and more volume with the shape and atoms relaxed, at 0 K", "program": "dft", "known_error": "In our tests of r²SCAN on nine mostly stiff crystals without moments, the gap's dE/d ln V was on average 1.0 eV from the measured one and its dE/dP 7 meV per GPa, though a soft crystal's error per GPa can be many times that."}, "notes": ["The remaining notes are on the crystal's structure and ground state.", "r²SCAN puts Cu's and Ag's filled d levels too high, so such a compound's gap is typically 0.6 to 1.1 eV too narrow, and can close."], "structure": {"cell": {"a": 6.596, "b": 8.007, "c": 6.456}, "sites": [["Ag", "4a", 0.0853, 0.1262, 0], ["Al", "4a", 0.0702, 0.6255, 0.008], ["S", "4a", 0.0564, 0.6054, 0.6584], ["S", "4a", 0.1012, 0.1437, 0.6075]], "relaxed_in": "r²SCAN", "starting_structure": "a guess, made by putting other elements into another crystal's structure, and relaxing or resizing it with learned potentials"}, "values": {"gap_slope_with_pressure_meV_per_GPa": 43.6, "gap_slope_with_log_volume_eV": -3.0, "least_direct_gap_slope_with_log_volume_eV": -3.0, "hydrostatic_bulk_modulus_GPa": 68.8}, "ground_state": {"method": "r²SCAN", "program": "dft", "energy_above_hull_meV_per_atom": 0, "band_gap_eV": 2.67, "magnetic_order": "none"}, "notes_on_the_results": {"notes": ["With 2% less and more volume (steps of 0.02 in ln V), and the shape and atoms relaxed, the pressure changes by +1.44 and −1.31 GPa, which is a bulk modulus of 68.8 GPa. Each 1% of volume changes a by 0.41%, b by 0.34% and c by 0.25%.", "The r²SCAN gap changes by +61 meV when squeezed and by −60 meV when stretched, so dE/d ln V is −3.00 eV and dE/dP is 43.6 meV per GPa.", "The gap stays direct, so the least direct gap has nearly the same slope."]}, "run_times": {"this_property": ["r²SCAN relaxation in a fixed cell, 8 runs (16 atoms, 120 k-points): from 14 s (1 step) to 39 s (4 steps) on 16 vCPUs (AMD EPYC), summing to 3.0 min.", "r²SCAN single point with band energies, 3 runs (16 atoms, 36 k-points, bands at 47 k-points): 10 to 12 s each on 16 vCPUs (AMD EPYC), summing to 33 s.", "Together these used 58 vCPU-minutes."]}}